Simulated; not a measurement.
{"formula": "Ta2Ir3B5", "space_group": "Imm2", "property": "Mössbauer parameters", "of": {"nucleus": "193Ir"}, "method": {"name": "r²SCAN", "program": "dft", "known_error": "These runs use's own PAW data, which differ from the ground state's."}, "notes": ["Spin–orbit coupling is left out, which can move the gradients at and beside Ta and Ir. In our tests it moved some heavy elements' by next to nothing, and Bi's in Bi₂Se₃ by over half."], "structure": {"cell": {"a": 2.945, "b": 15.833, "c": 4.7}, "sites": [["Ta", "4d", 0, 0.3533, 0], ["Ir", "2a", 0, 0, 0.5031], ["Ir", "4d", 0, 0.0938, 1.0021], ["B", "2b", 0, 0.5, 0.659], ["B", "4d", 0, 0.2227, 0.197], ["B", "4d", 0, 0.2215, 0.8033]], "relaxed_in": "r²SCAN", "starting_structure": "a calculated one, made by putting other elements into a structure from the Materials Project or the Crystallography Open Database and relaxing it with the learned potential PET-OMat"}, "values": {"sites": {"Ir1": {"isomer_shift_mm_per_s": 0.47, "quadrupole_splitting_mm_per_s": 0.36, "Vzz_1e21_V_per_m2": 2.33, "asymmetry": 0.26, "Vzz_axis": "along a"}, "Ir2": {"isomer_shift_mm_per_s": 0.12, "quadrupole_splitting_mm_per_s": 1.69, "Vzz_1e21_V_per_m2": 10.7, "asymmetry": 0.42, "Vzz_axis": "along a"}}, "mean_isomer_shift_mm_per_s": 0.24}, "ground_state": {"method": "r²SCAN", "program": "dft", "energy_above_hull_meV_per_atom": 55, "magnetic_order": "none"}, "notes_on_the_results": {"notes": ["The parameters are for atoms at rest. Velocities are for the γ ray of 73 keV. The splitting has the sign of eQVzz, for the ground level's tabulated quadrupole moment Q of +751 mb (Stone, IAEA, INDC(NDS)-0833, 2021). A site's number counts its element's sites in the structure's order.", "By Löwdin's projections in the DFT code, Ir1's d orbitals hold 7.87 electrons, and dxy + dx²−y² − (dxz + dyz)/2 − dz² is 0.00, with z along the axis of Vzz; Ir2's d orbitals hold 7.75 electrons, and dxy + dx²−y² − (dxz + dyz)/2 − dz² is −0.09, with z along the axis of Vzz. These counts move charge from anions to cations, so they compare only between sites with like neighbours, and to about 0.03 electron. A positive imbalance makes Vzz more positive, but uneven p orbitals, which aren't counted, often outweigh it.", "The isomer shift is against Ir metal, from the density at the nucleus by a straight line that is fitted to the measured shifts of 7 sites. So few sites make the known error itself unsure, and five of them are complex ions, which we calculated in salts of our own choice."]}, "run_times": {"this_property": ["r²SCAN single point with electric field gradients (10 atoms, 3,840 k-points): 4.6 min on 4 vCPUs (Intel Xeon).", "r²SCAN single point with electric field gradients on a coarser k-mesh as a check (10 atoms, 1,875 k-points): 1.7 min on 4 vCPUs (Intel Xeon).", "r²SCAN single point (10 atoms, 972 k-points): 49 s on 4 vCPUs (AMD EPYC).", "Together these used 28 vCPU-minutes."]}}